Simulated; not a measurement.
{"film": "amorphous InGaZnO₄ of low density (5.53 g/cm³)", "defect": "an oxygen vacancy", "method": "Plane-wave PAW DFT in VASP 6.6.1, with the potentials In_d, Ga_d_GW, Zn, O and H, at 450 eV, in a periodic amorphous cell of about 72 metal atoms, made self-consistent at the one k-point (¼, ¼, ¼). Each run begins with a rough one in PBEsol, which in a charged cell gives a BRMIX warning, as it starts from neutral atoms. Every run is a single point at a structure that r²SCAN relaxed in our DFT code, in a cell that a learned potential had quenched. A defect's structure is a minimum from a search about one site. It needn't be the lowest there, nor its charge the stable one. The cell has one defect for about 100 O, and a uniform background cancels any charge. Its O are matched to the perfect film's by the least movement, which also names any vacant site, and a distance from the defect is from the nearest of that site and its H. r²SCAN and LAK are meta-GGAs, and HSE06 is a screened hybrid. A shift is a core electron's binding energy, as XPS sees it, less its element's mean in the perfect cell. An initial-state shift has no hole, and is that of the depth of r²SCAN's 1s level, for the metals too. A shift with the hole comes from the cost in total energy of taking an electron from one atom's O 1s, In 3d, Ga 2p or Zn 2p shell and out of the cell, while the valence electrons relax, without spin, and the atoms and the other core electrons are held. That cost less the 1s level's depth is set against its mean over eight O, or two atoms of that metal, drawn at random from the perfect cell, and the difference is added to the initial-state shift. A defect's cell is aligned with the perfect one on the levels of the half of the atoms that lie furthest from the defect. The atoms described are any hydroxyl's O, the nearest metal to any H on metal and, where electrons are trapped, the nearby metal or pair of metals whose spheres gain most s electrons in r²SCAN. Beside an H, those must also match the metals that hold the electrons in our DFT code. If that leaves no O or no metal, the most changed one is added, which is that within 4 Å whose 1s level the defect moves most, up or down. In, Ga and Zn count as bonded to O within 2.65, 2.35 and 2.5 Å, and to H within 2.45, 2.2 and 2.25, and H to O within 1.3.", "film's_making": "The film is modelled by 8 cubic, periodic and stoichiometric cells of 168 atoms, with no surface and no hydrogen of their own. A learned potential cooled each from a melt, at 10 K/ps from 1,900 to 700 K, in a swollen box that it then released, which left it less dense, with wider voids. r²SCAN relaxed the cells to zero pressure, though a cube keeps a shear stress of about 1 GPa, and aged them: it put a vacancy (neutral, and +2) or a proton at each O, or a hydride beside each metal atom, relaxed, undid that and relaxed again, and kept any form that was over 0.04 eV lower with no O–O or metal–metal bond. A wider search can still find lower ones. A sputtered or ALD film isn't made so, and its structure may differ.", "known_errors": "An initial-state shift can have the wrong sign beside a defect: in our first 450 or so defects, r²SCAN's hole added 0.4 to 1.0 eV at a hydroxyl, and took 0.3 to 1.0 eV from a metal with trapped electrons, 0.2 ± 0.1 from a hydride's metal and 0.1 ± 0.2 from an O beside a vacancy. Beside a charged defect that was alone, with no free carriers, the shifts would be roughly 0.2 eV higher for each positive charge and lower for each negative one, which can be 100% of them, and that isn't added. The few drawn atoms leave the zero of the shifts with a hole unsure by about 0.04 eV, or 8% of a shift of 0.5 eV. In five defects' cells, a cutoff of 600 eV or four k-points moved r²SCAN's shifts by at most 0.01 eV, or 2% of their mean size. Between gases, such shifts were within about 5% of those of PySCF with all electrons, though each metal had only two or three gases. No larger cell was tried, and no second code has repeated a film.", "lab_check": "Against hydroxyls' measured O 1s shifts in eight crystalline hydroxides and oxyhydroxides, r²SCAN's were 14% (0.16 eV) off on average, mostly too small, which passes our bar of 25%. LAK's and HSE06's were 12% off. In amorphous InGaZnO₄, ZnGa₂O₄ and ZnAl₂O₄, seven separations of O 1s from a metal's line, less the same in that metal's own oxide, were 92% (0.23 eV) off in r²SCAN, which misses that bar, though the sources themselves scatter by 0.1 to 0.3 eV. The shifts of metal–metal bonds in GaSe and InSe had the right sign and were 33% too small, but are too few for a test. No shift at a vacancy or a hydride was checked.", "series": "XPS shifts: oxygen vacancies in amorphous InGaZnO₄ of low density (5.53 g/cm³)", "cell": {"name": "cell 1, site 145", "atoms_with_no_defect": "In24 Ga24 Zn24 O96", "side_Å": 13.11, "film's_density_g/cm³": 5.53}, "charge": "+2", "metals_about_the_vacant_site_in_the_perfect_film": "In3Ga", "atoms_within_4_Å_of_the_defect_or_described_below,_by_their_numbers_in_this_cell,_xyz_in_Å": "the vacant site: 0.00 0.00 0.00; O 91: -1.59 -0.83 0.04; Ga 28: -1.35 -0.08 -1.59; O 99: 1.56 1.23 0.96; In 13: 0.58 2.27 -0.58; In 8: 2.34 -0.68 -0.02; In 3: -0.58 -2.14 1.26; O 121: 1.90 0.75 -1.68; O 147: -0.77 1.64 -2.01; O 80: 1.45 -2.19 1.12; O 162: -0.29 -1.09 -2.73; O 84: -0.66 -0.75 2.86; In 18: 0.73 0.84 2.87; Zn 48: 1.71 -0.72 -3.01; Zn 51: -3.48 -0.67 0.63; O 106: -1.21 3.47 0.03; O 101: -3.04 0.21 -2.20; O 90: 2.76 -1.94 -1.68; O 158: -0.56 2.40 2.86; O 105: -3.46 1.03 1.68", "about_this_form": ["A wider search in r²SCAN has since found a lower form at this site and charge."], "atoms": [{"line": "O 1s of atom 91", "is": "the most changed O within 4 Å", "neighbours_(and_how_many_O_each_metal_has)": "Ga at 1.81 Å (4 O), Zn at 1.99 Å (4 O), In at 2.06 Å (4 O)", "from_the_defect_Å": 1.8, "in_the_perfect_film": "Zn at 1.91 Å (4 O), Ga at 1.94 Å (5 O), In at 2.06 Å (5 O)", "moved_from_there_Å": 0.93, "initial-state_shift_in_r²SCAN_eV": 0.66, "of_which_the_change_from_the_perfect_film_eV": 1.05, "shift_with_the_hole_eV": {"r²SCAN": 0.86, "LAK": 0.9, "HSE06": 0.9}}, {"line": "In 3d of atom 3", "is": "the most changed metal within 4 Å", "neighbours": "O at 2.04, 2.06, 2.07 and 2.12 Å; nearest metal Zn at 3.31 Å", "from_the_defect_Å": 2.55, "in_the_perfect_film": "O at 2.06, 2.07, 2.15, 2.19 and 2.32 Å; nearest metal Ga at 3.13 Å", "moved_from_there_Å": 0.28, "initial-state_shift_in_r²SCAN_eV": 0.76, "of_which_the_change_from_the_perfect_film_eV": 0.62, "shift_with_the_hole_eV": {"r²SCAN": 0.8, "LAK": 0.79, "HSE06": 0.88}}], "other_atoms_within_4_Å": {"columns": "the atom (and its neighbours), its distance from the defect in Å, its initial-state shift in r²SCAN, and the change in that from the perfect film, in eV", "rows": ["Ga 28 (4 O, was 5 O) 2.09 0.18 0.54", "O 99 (In3Zn) 2.21 0.61 0.84", "In 13 (5 O, was 6 O) 2.42 0.49 0.57", "In 8 (5 O, was 6 O) 2.43 0.31 0.27", "O 121 (In2Zn2) 2.64 0.20 0.39", "O 147 (InGaZn, was InGaZn2) 2.70 0.45 0.68", "O 80 (In2Zn) 2.86 0.47 0.62", "O 162 (Ga2Zn) 2.95 0.54 0.37", "O 84 (In3Zn) 3.03 0.60 0.19", "In 18 (5 O) 3.08 -0.17 0.11", "Zn 48 (5 O, was 4 O) 3.54 0.09 0.14", "Zn 51 (4 O) 3.60 0.11 0.18", "O 106 (In3Zn) 3.68 0.45 0.14", "O 101 (InGaZn) 3.76 0.00 0.42", "O 90 (InGaZn) 3.77 0.04 0.17", "O 158 (In2Zn) 3.77 -0.47 0.12", "O 105 (In2GaZn) 3.98 0.21 -0.12"]}, "initial-state_shifts_in_r²SCAN_of_the_cell's_95_O": {"mean_change_from_the_perfect_film_of_the_12_within_4_Å_eV": 0.41, "greatest_eV": {"here": 1.17, "at_the_same_sites_in_the_perfect_film": 1.17}, "number_over_+0.8_eV": {"here": 2, "at_the_same_sites_in_the_perfect_film": 2}}, "rough_addition_to_the_shifts_beside_the_defect_if_it_were_alone,_with_no_background_or_free_carriers,_as_a_point_charge_in_the_film's_calculated_static_permittivity_eV": 0.46, "mean_seconds_for_one_hole_on_16_vCPUs,_with_the_last_two_starting_from_r²SCAN's_orbitals": {"the start in PBEsol": 272, "r²SCAN": 429, "LAK": 502, "HSE06": 2814}, "run_times": ["r²SCAN ground state, with core levels and field gradients, in VASP, 2 runs (167 to 168 atoms): 1,008 to 1,019 s each on 16 vCPUs (AMD EPYC).", "single points with a core hole in r²SCAN, then LAK, then HSE06, in VASP, 2 runs (167 atoms): 2,905 to 5,133 s each on 16 vCPUs (AMD EPYC).", "LAK ground state, with core levels and field gradients, in VASP (167 atoms): 709 s on 16 vCPUs (Intel Xeon).", "HSE06 ground state, with core levels and field gradients, in VASP (167 atoms): 2,534 s on 16 vCPUs (AMD EPYC)."]}